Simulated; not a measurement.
{"material": "I4/mmm TiH₂(101) on Fm-3m YSb(100)", "family": "joints between two conductors", "design": {"substrate": "YSb", "film": "TiH2", "fit": 1}, "method": "One abrupt interface between two stoichiometric slabs in vacuum, at 0 K, with the film strained to the substrate. Indices are on the axes of each space group's standard setting. Each crystal was relaxed beforehand in r²SCAN+rVV10 in VASP. The learned potential PET-MAD ranked its faces and endings, and with D3 chose the arrangement, and but for magnetic metals and some other magnets set the film's thinning and inner displacements and each slab's far face, which DFT holds as they are. r²SCAN+rVV10 in our DFT code (PAW, 480 eV, dipole correction) relaxed up to 6 Å on each side of the interface, and the same atoms of each slab alone, for up to three pairs of endings. The values are those of the pair with the highest work of separation less the cost of its two cuts, which is the potential's less what the bare slabs gain in DFT.", "check_against_measurements": {"summary": "The works were compared with published values for 30 pairs. The 6 pairs of solid elements, whose values rest on estimated surface energies, were 0.27 J/m² off (root mean square), but the 24 of a metal on a carbide, nitride or boride, mostly measured as liquid drops and then raised by 28% (the median by which the solid metals' calculated surface energies exceed their liquids' measured surface tensions), were 1.3 J/m² too high on average, and their differences hardly beat predicting none (1.15 against 1.26 J/m²). The work functions of 41 faces, nearly all of elements, were 0.31 eV off, and 0.11 eV too low on average. Works between other compounds, and the distance, are unchecked. About a fifth of the library was added after this comparison: most of its magnets, ordered alloys and semimetals, every crystal of over 24 atoms, and those with Pr, Nd or a noble gas.", "properties": {"work of separation": {"bar": "missed, with an error in a change of 1.18 J/m², against a bar of 0.45 and 1.44 for predicting no change", "least_change_taken_as_resolved": "1.45 J/m²"}, "contact potential": {"bar": "missed, with an error in a change of 0.41 eV, against a bar of 0.30 and 0.82 for predicting no change", "least_change_taken_as_resolved": "0.45 eV"}}}, "warnings": ["Nothing tests how far the two crystals would react in time, or whether this interface could be grown. Other faces, endings or oxygen contents can give very different values."], "caution": "Some of these results are doubtful; see the notes after them.", "substrate": {"formula": "YSb", "space_group": "Fm-3m", "lattice_lengths_A": [6.192, 6.192, 6.192], "face": "(100)", "cells_in_the_ending": 1, "outer_planes_before_relaxing": "YSb, YSb at 3.1 Å", "on_the_relaxed_bare_face": "each element's outermost atom lies at a depth of 0.0 Å for Sb and 0.2 Å for Y", "bare_work_function_eV": 4.08}, "film": {"formula": "TiH2", "space_group": "I4/mmm", "lattice_lengths_A": [3.194, 3.194, 4.168], "face": "(101)", "cells_in_the_ending": 1, "outer_planes_before_relaxing": "H, Ti at 0.6 Å, H at 1.3 Å, H at 2.5 Å", "on_the_relaxed_bare_face": "each element's outermost atom lies at a depth of 0.0 Å for H and 0.9 Å for Ti", "note": "The lattice lengths are the unstrained crystal's, and the bare levels the strained film's.", "bare_work_function_eV": 4.28}, "fit": "12 cells of TiH₂(101) on 5 of YSb(100), with [010] along [001], in 95.9 Å² and 184 atoms; the film is strained by −1.7% and −3.1% in the plane and +2.3% along its normal", "values": {"work_of_separation_J_per_m2": 1.09, "shortest_distance_across_A": 2.22, "contact_potential_eV": 0.2}, "standard_errors": {}, "definitions": {"work_of_separation_J_per_m2": "The energy to part the interface into two relaxed slabs, with the film still strained.", "shortest_distance_across_A": "The shortest distance between an atom of the substrate and one of the film.", "contact_potential_eV": "The film's work function less the substrate's, on the bare faces that join."}, "search": ["the learned potential PET-MAD, with D3's dispersion, relaxed 32 placings, and has a work of separation of 1.12 J/m² for this one", "YSb ends, before relaxing and in one cell of its face, in YSb, YSb at 3.1 Å", "TiH₂ ends, before relaxing and in one cell of its face, in H, Ti at 0.6 Å, H at 1.3 Å, H at 2.5 Å"], "other_endings": [], "bonding": "shortest distance across 2.22 Å (H–Y, the film's atom first); contacts within 1.17 times their covalent radii and 0.7 Å of both atoms' shortest: H–Y 6.3 per nm² at 2.22–2.53 Å, Ti–Sb 8.3 per nm² at 2.81–3.16 Å, Ti–Y 1.0 per nm² at 3.10 Å", "structure": {"cell_A": [[4.379, 4.379, 0.0], [-13.136, 8.757, 0.0], [0.0, 0.0, 34.56]], "symbols": "Y Sb Y Sb Y Sb Y Sb Y Sb Y Sb Y Sb Y Sb Y Sb Y Sb Y Sb Y Sb Y Sb Y Sb Y Sb Y Sb Y Sb Y Sb Y Sb Y Sb H Ti H H Ti H H Ti H H Ti H H Ti H H Ti H H Ti H H Ti H H Ti H H Ti H H Ti H H Ti H H Ti H H Ti H H Ti H H Ti H H Ti H H Ti H H Ti H H Ti H H Ti H H Ti H H Ti H H Ti H H Ti H H Ti H H Ti H H Ti H H Ti H H Ti H H Ti H H Ti H H Ti H H Ti H H Ti H H Ti H H Ti H H Ti H H Ti H H Ti H H Ti H H Ti H H Ti H H Ti H H Ti H H Ti H H Ti H H Ti H", "substrate_atoms": 40, "positions_from_the_learned_potential_A": [[-6.57, 10.96, 7.14], [-8.76, 8.77, 6.89], [-8.76, 8.76, 10.05], [-6.57, 10.95, 10.13], [-6.54, 10.96, 13.24], [-8.75, 8.79, 13.11], [-8.67, 8.75, 16.08], [-6.55, 11.01, 16.55], [-2.19, 6.58, 7.14], [-4.38, 4.39, 6.89], [-4.38, 4.38, 10.05], [-2.19, 6.57, 10.13], [-2.18, 6.57, 13.2], [-4.38, 4.39, 13.08], [-4.37, 4.42, 16.07], [-2.19, 6.62, 16.35], [-6.57, 6.58, 7.14], [-4.38, 8.77, 6.89], [-4.38, 8.76, 10.05], [-6.57, 6.57, 10.13], [-6.55, 6.58, 13.14], [-4.37, 8.78, 13.2], [-4.39, 8.84, 16.27], [-6.52, 6.58, 16.13], [2.19, 2.2, 7.14], [-0.0, 0.01, 6.89], [0.0, 0.01, 10.05], [2.19, 2.2, 10.13], [2.19, 2.2, 13.24], [-13.11, 8.75, 13.18], [-0.05, 0.1, 16.21], [-10.88, 10.93, 16.46], [-2.19, 2.2, 7.14], [-0.0, 4.39, 6.89], [0.0, 4.38, 10.05], [-2.19, 2.2, 10.13], [-2.18, 2.18, 13.14], [0.0, 4.37, 13.23], [-0.08, 4.31, 16.38], [-2.32, 2.2, 16.09], [-7.44, 7.62, 27.67], [-6.21, 6.39, 26.85], [-8.62, 8.8, 26.22], [-6.16, 6.33, 25.01], [-8.56, 8.74, 24.3], [-7.32, 7.49, 23.63], [-8.51, 8.66, 22.39], [-7.28, 7.42, 21.67], [-6.04, 6.19, 20.94], [-7.25, 7.36, 19.7], [-8.97, 6.88, 19.05], [-8.51, 8.61, 18.31], [-0.87, 3.24, 27.67], [0.36, 2.01, 26.85], [-2.05, 4.42, 26.22], [0.41, 1.95, 25.01], [-2.0, 4.36, 24.3], [-0.75, 3.11, 23.63], [-1.95, 4.3, 22.4], [-0.72, 3.03, 21.74], [0.52, 1.81, 21.01], [-0.72, 2.97, 19.83], [-2.32, 2.49, 18.89], [-1.64, 4.24, 18.37], [2.05, 2.51, 27.67], [-9.86, 10.04, 26.85], [0.87, 3.69, 26.22], [-9.81, 9.98, 25.01], [0.92, 3.63, 24.3], [2.17, 2.38, 23.63], [0.98, 3.57, 22.41], [2.2, 2.33, 21.72], [-9.71, 9.85, 20.99], [2.2, 2.33, 19.82], [0.56, 1.81, 19.09], [0.9, 3.62, 18.43], [-8.17, 10.54, 27.67], [-6.94, 9.31, 26.85], [-9.35, 11.71, 26.22], [-6.89, 9.25, 25.01], [-9.29, 11.66, 24.3], [-8.05, 10.41, 23.63], [-9.25, 11.59, 22.4], [-8.03, 10.34, 21.71], [-6.79, 9.12, 20.97], [-8.06, 10.27, 19.79], [-9.75, 9.86, 19.06], [-9.14, 11.59, 18.45], [-5.25, 9.81, 27.67], [-4.02, 8.58, 26.85], [-6.43, 10.98, 26.22], [-3.97, 8.52, 25.01], [-6.37, 10.93, 24.3], [-5.13, 9.68, 23.63], [-6.36, 10.89, 22.4], [-5.13, 9.65, 21.74], [-3.87, 8.39, 21.19], [-5.09, 9.59, 19.85], [-6.77, 9.08, 19.04], [-6.27, 10.75, 19.24], [-4.52, 6.89, 27.67], [-3.29, 5.66, 26.85], [-5.7, 8.07, 26.22], [-3.24, 5.6, 25.01], [-5.64, 8.01, 24.3], [-4.4, 6.76, 23.63], [-5.62, 7.94, 22.4], [-4.39, 6.67, 21.72], [-3.12, 5.46, 20.99], [-4.37, 6.57, 19.8], [-6.02, 6.14, 18.92], [-5.35, 7.96, 18.37], [-1.6, 6.16, 27.67], [-0.37, 4.93, 26.85], [-2.78, 7.34, 26.22], [-0.32, 4.87, 25.01], [-2.73, 7.28, 24.3], [-1.48, 6.03, 23.63], [-2.71, 7.24, 22.41], [-1.48, 6.01, 21.77], [-0.21, 4.75, 21.23], [-1.44, 5.97, 19.88], [-3.04, 5.4, 19.05], [-2.62, 7.15, 18.81], [1.32, 5.43, 27.67], [2.55, 4.2, 26.85], [0.14, 6.61, 26.22], [2.6, 4.14, 25.01], [0.19, 6.55, 24.3], [1.44, 5.3, 23.63], [0.24, 6.5, 22.4], [1.51, 5.27, 21.75], [2.72, 4.01, 21.02], [1.56, 5.27, 19.84], [-0.17, 4.71, 19.43], [0.28, 6.24, 18.47], [-0.14, 0.32, 27.67], [-7.67, 12.23, 26.85], [-1.32, 1.5, 26.22], [-7.62, 12.17, 25.01], [-1.27, 1.44, 24.3], [-0.02, 0.2, 23.63], [-1.19, 1.36, 22.41], [0.02, 0.14, 21.72], [-7.5, 12.02, 21.06], [0.01, 0.13, 19.83], [2.7, 3.98, 19.1], [-1.02, 1.17, 18.3], [-10.36, 8.35, 27.67], [-9.13, 7.12, 26.85], [-11.54, 9.53, 26.22], [-9.08, 7.06, 25.01], [-11.48, 9.47, 24.3], [-10.24, 8.22, 23.63], [-11.44, 9.41, 22.4], [-10.19, 8.18, 21.71], [-8.98, 6.93, 20.97], [-10.15, 8.18, 19.79], [-7.51, 11.99, 19.2], [-11.46, 9.24, 18.47], [-6.71, 4.7, 27.67], [-1.1, 7.85, 26.85], [-7.89, 5.88, 26.22], [-1.05, 7.79, 25.01], [-7.83, 5.82, 24.3], [-6.59, 4.57, 23.63], [-7.8, 5.77, 22.4], [-6.53, 4.54, 21.74], [-0.93, 7.66, 21.01], [-6.47, 4.51, 19.82], [-3.83, 8.33, 19.38], [-7.84, 5.47, 18.39], [-3.79, 3.97, 27.67], [-2.56, 2.74, 26.85], [-4.97, 5.15, 26.22], [-2.51, 2.68, 25.01], [-4.91, 5.09, 24.3], [-3.67, 3.84, 23.63], [-4.84, 4.99, 22.4], [-3.6, 3.77, 21.67], [-2.37, 2.53, 20.96], [-3.54, 3.7, 19.72], [-0.89, 7.59, 19.1], [-4.72, 4.85, 18.27]], "relaxed_positions_A": [[-6.57, 10.96, 7.14], [-8.76, 8.77, 6.89], [-8.76, 8.76, 10.05], [-6.57, 10.95, 10.13], [-6.57, 10.98, 13.21], [-8.77, 8.8, 13.12], [-8.7, 8.75, 16.11], [-6.56, 10.99, 16.5], [-2.19, 6.58, 7.14], [-4.38, 4.39, 6.89], [-4.38, 4.38, 10.05], [-2.19, 6.57, 10.13], [-2.18, 6.6, 13.19], [-4.38, 4.41, 13.1], [-4.38, 4.46, 16.12], [-2.15, 6.61, 16.37], [-6.57, 6.58, 7.14], [-4.38, 8.77, 6.89], [-4.38, 8.76, 10.05], [-6.57, 6.57, 10.13], [-6.56, 6.6, 13.17], [-4.38, 8.8, 13.18], [-4.34, 8.78, 16.28], [-6.55, 6.61, 16.19], [2.19, 2.2, 7.14], [-0.0, 0.01, 6.89], [0.0, 0.01, 10.05], [2.19, 2.2, 10.13], [2.19, 2.23, 13.21], [-13.12, 8.77, 13.19], [-0.08, 0.15, 16.26], [-10.89, 10.96, 16.53], [-2.19, 2.2, 7.14], [-0.0, 4.39, 6.89], [0.0, 4.38, 10.05], [-2.19, 2.2, 10.13], [-2.18, 2.22, 13.15], [0.02, 4.4, 13.21], [-0.02, 4.44, 16.35], [-2.24, 2.3, 16.09], [-7.43, 7.56, 27.78], [-6.2, 6.33, 26.97], [-8.61, 8.74, 26.33], [-6.15, 6.27, 25.12], [-8.55, 8.68, 24.42], [-7.31, 7.43, 23.74], [-8.51, 8.63, 22.48], [-7.27, 7.4, 21.77], [-6.04, 6.16, 21.04], [-7.25, 7.37, 19.76], [-8.96, 6.87, 19.1], [-8.51, 8.61, 18.32], [-0.86, 3.18, 27.78], [0.37, 1.95, 26.97], [-2.04, 4.36, 26.33], [0.42, 1.89, 25.12], [-1.99, 4.3, 24.42], [-0.74, 3.06, 23.74], [-1.95, 4.26, 22.49], [-0.73, 2.99, 21.81], [0.51, 1.77, 21.08], [-0.74, 2.94, 19.85], [-2.35, 2.46, 18.89], [-1.7, 4.22, 18.39], [2.06, 2.45, 27.78], [-9.85, 9.98, 26.97], [0.88, 3.63, 26.33], [-9.8, 9.92, 25.12], [0.93, 3.57, 24.42], [2.18, 2.33, 23.74], [0.97, 3.53, 22.5], [2.21, 2.29, 21.78], [-9.7, 9.82, 21.07], [2.2, 2.29, 19.86], [0.56, 1.77, 19.13], [0.9, 3.58, 18.46], [-8.16, 10.48, 27.78], [-6.93, 9.25, 26.97], [-9.34, 11.66, 26.33], [-6.88, 9.19, 25.12], [-9.28, 11.6, 24.42], [-8.04, 10.35, 23.74], [-9.25, 11.55, 22.48], [-8.02, 10.31, 21.78], [-6.79, 9.09, 21.05], [-8.03, 10.27, 19.83], [-9.74, 9.84, 19.13], [-9.12, 11.55, 18.48], [-5.24, 9.75, 27.78], [-4.01, 8.52, 26.97], [-6.42, 10.93, 26.33], [-3.96, 8.46, 25.12], [-6.36, 10.87, 24.42], [-5.12, 9.62, 23.74], [-6.35, 10.85, 22.48], [-5.12, 9.62, 21.81], [-3.87, 8.36, 21.24], [-5.11, 9.6, 19.9], [-6.76, 9.07, 19.09], [-6.26, 10.75, 18.89], [-4.51, 6.83, 27.78], [-3.28, 5.6, 26.97], [-5.69, 8.01, 26.33], [-3.23, 5.54, 25.12], [-5.63, 7.95, 24.42], [-4.39, 6.7, 23.74], [-5.61, 7.91, 22.49], [-4.38, 6.64, 21.8], [-3.14, 5.42, 21.06], [-4.38, 6.59, 19.84], [-6.03, 6.14, 18.98], [-5.35, 7.94, 18.38], [-1.59, 6.1, 27.78], [-0.36, 4.87, 26.97], [-2.77, 7.28, 26.33], [-0.31, 4.81, 25.12], [-2.72, 7.22, 24.42], [-1.47, 5.97, 23.74], [-2.7, 7.19, 22.49], [-1.48, 5.97, 21.8], [-0.22, 4.71, 21.24], [-1.45, 5.94, 19.87], [-3.07, 5.42, 19.07], [-2.69, 7.18, 18.74], [1.33, 5.37, 27.78], [2.56, 4.14, 26.97], [0.15, 6.55, 26.33], [2.61, 4.08, 25.12], [0.2, 6.49, 24.42], [1.45, 5.24, 23.74], [0.23, 6.45, 22.49], [1.5, 5.22, 21.81], [2.72, 3.98, 21.08], [1.55, 5.23, 19.85], [-0.19, 4.67, 19.43], [0.26, 6.19, 18.41], [-0.13, 0.26, 27.78], [-7.66, 12.17, 26.97], [-1.31, 1.44, 26.33], [-7.61, 12.11, 25.12], [-1.26, 1.38, 24.42], [-0.01, 0.14, 23.74], [-1.21, 1.32, 22.49], [0.03, 0.09, 21.79], [-7.5, 11.99, 21.12], [0.01, 0.1, 19.88], [2.71, 3.92, 19.14], [-1.03, 1.13, 18.29], [-10.35, 8.29, 27.78], [-9.12, 7.06, 26.97], [-11.53, 9.47, 26.33], [-9.07, 7.0, 25.12], [-11.47, 9.41, 24.42], [-10.23, 8.16, 23.74], [-11.43, 9.37, 22.48], [-10.19, 8.14, 21.78], [-8.97, 6.9, 21.06], [-10.15, 8.14, 19.83], [-7.49, 11.98, 19.2], [-11.43, 9.22, 18.5], [-6.7, 4.64, 27.78], [-1.09, 7.79, 26.97], [-7.88, 5.82, 26.33], [-1.04, 7.73, 25.12], [-7.82, 5.76, 24.42], [-6.58, 4.52, 23.74], [-7.79, 5.73, 22.48], [-6.52, 4.5, 21.8], [-0.93, 7.63, 21.06], [-6.49, 4.49, 19.84], [-3.86, 8.35, 19.44], [-7.83, 5.46, 18.4], [-3.78, 3.91, 27.78], [-2.55, 2.68, 26.97], [-4.96, 5.09, 26.33], [-2.5, 2.62, 25.12], [-4.9, 5.03, 24.42], [-3.66, 3.79, 23.74], [-4.85, 4.97, 22.47], [-3.61, 3.73, 21.75], [-2.38, 2.49, 21.07], [-3.58, 3.69, 19.75], [-0.94, 7.56, 19.08], [-4.77, 4.87, 18.28]], "largest_force_eV_per_A": 0.029}, "notes_on_the_results": {"warnings": ["YSb has few states at its Fermi level, which its faces, strain or doping can therefore move, and it's calculated without spin–orbit coupling."]}, "run_times": ["structure search with the learned potential PET-MAD and D3 (184 atoms): 302 s on 16 vCPUs (AMD EPYC).", "r²SCAN+rVV10 relaxation of a slab in our DFT code, 3 runs (40 to 184 atoms): 46 to 518 s each on 16 vCPUs (AMD EPYC, Intel Xeon).", "r²SCAN+rVV10 single point of a slab in our DFT code (184 atoms): 680 s on 60 vCPUs (Intel Xeon).", "r²SCAN+rVV10 single point of a slab in our DFT code, 2 runs (40 to 144 atoms): 73 to 170 s each on 16 vCPUs (AMD EPYC, Intel Xeon)."]}